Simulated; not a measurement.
{"formula": "K3NaSn3Se8", "space_group": "P4/nbm", "property": "relaxed structure and ground state", "method": {"name": "LDA", "program": "dft", "in_general": "The crystal is relaxed with density functional theory in a plane-wave PAW code, using LDA, the local density approximation, with spin. DFT starts from a learned potential's guess (PET-MAD or PET-OMat) where that lies near the starting structure, and from the starting structure too where the guess goes far. A few collinear magnetic orders are tried wherever a moment survives, and the relaxation keeps the starting symmetry unless such an order lowers it. All this is at 0 K, for perfectly ordered crystals, without zero-point energy, spin–orbit coupling, a Hubbard U or long-range dispersion forces.", "caveats": ["Its PAW files were made for PBE, and in tests two programs' LDA formation energies typically differed by 0.01 eV per atom, and by 0.02 in oxides."]}, "values": {"volume_Å3_per_atom": 27.96, "density_g_per_cm3": 4.47, "formation_energy_eV_per_atom": -0.755, "band_gap_eV": 1.34, "least_direct_gap_eV": 1.36, "magnetic_order": "none"}, "structure": {"origin_choice": 2, "cell": {"a": 7.885, "c": 13.492}, "sites": [["K", "2a", 0.25, 0.25, 0], ["K", "4g", 0.25, 0.25, 0.2723], ["Na", "2c", 0.75, 0.25, 0], ["Sn", "2d", 0.75, 0.25, 0.5], ["Sn", "4h", 0.75, 0.25, 0.2433], ["Se", "8m", 0.0616, 0.9384, 0.1434], ["Se", "8m", 0.0793, 0.9207, 0.6247]], "relaxed_in": "LDA", "starting_structure": "a measured one from the Crystallography Open Database", "before_relaxation": {"space_group": "P4/nbm", "origin_choice": 2, "cell": {"a": 8.121, "c": 13.672}, "sites": [["K", "2a", 0.25, 0.25, 0], ["K", "4g", 0.25, 0.25, 0.2773], ["Na", "2c", 0.75, 0.25, 0], ["Sn", "2d", 0.75, 0.25, 0.5], ["Sn", "4h", 0.75, 0.25, 0.2458], ["Se", "8m", 0.0689, 0.9311, 0.1473], ["Se", "8m", 0.0858, 0.9142, 0.622]]}}, "measured": ["Measured at an unlisted temperature: a = 8.121 Å and c = 13.672 Å (Chen et al., Acta Crystallographica C, 2000; COD 2011406). The relaxed volume is 7.0% smaller. In the measured cell, the relaxed fractional coordinates put every atom within 0.10 Å of its measured place."], "notes_on_the_results": {"notes": ["Relaxed K₃NaSn₃Se₈: space group P4/nbm, 30 atoms in the primitive cell, 27.96 Å³ per atom, 4.47 g/cm³", "Neighbours: K1 has 8 Se at 3.46 Å. K2 has 8 Se (4 at 3.24 and 4 at 3.36 Å). Na has 4 Se at 2.86 Å [NaSe₄ tetrahedron, angles 95 to 117°]. Sn1 and Sn2 have 4 Se at 2.50 to 2.61 Å [SnSe₄ tetrahedron, angles 94 to 116°]. Se1 has 1 Sn at 2.50 Å, 1 Na at 2.86 Å and 4 K (2 at 3.36 and 2 at 3.46 Å). Se2 has 2 Sn at 2.54 and 2.61 Å (85° apart) and 2 K at 3.24 Å. The shortest Na–Sn distance is 3.28 Å, Sn–Sn 3.46 Å, K–K 3.67 Å, K–Na 3.94 Å and K–Sn 3.96 Å.", "Formation energy: −0.755 eV per atom, from bcc K (space group Im-3m), bcc Na (space group Im-3m), white Sn (space group I4_1/amd; LDA puts this form 18 meV per atom lower than grey Sn) and trigonal Se (space group P3_121).", "Magnetism: no moments survive from a start with parallel spins.", "Band gap (LDA): 1.34 eV, indirect, from a point near k = (0.12, 0.12, 0.08) to Γ. At their nearest, the two edges' k-points lie 0.14 Å⁻¹ apart. The least direct gap is 1.36 eV, at Γ. Here k is in the reciprocal axes of the conventional cell."]}, "run_times": {"this_calculation": ["The learned potential PET-MAD, first guess at the structure, which DFT may not use (30 atoms): 18 s on 4 vCPUs (AMD EPYC).", "LDA single point, 2 runs (30 atoms): 33 s (75 k-points) and 71 s (18 k-points, spin-polarised) on 4 vCPUs (Intel Xeon).", "LDA relaxation (30 atoms, 18 k-points, 7 steps): 14 s on 16 vCPUs (AMD EPYC).", "LDA single point with band energies, 2 runs (30 atoms, 18 k-points): 14 s (bands at 16 k-points) and 20 s (bands at 21 k-points) on 16 vCPUs (Intel Xeon).", "LDA single point with band energies (30 atoms, 18 k-points, bands at 11 k-points): 30 s on 4 vCPUs (Intel Xeon).", "Together these used 23 vCPU-minutes."]}}